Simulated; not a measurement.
{"formula": "K2CrNpSe4", "space_group": "P2/m", "property": "Mössbauer parameters", "of": {"nucleus": "237Np"}, "method": {"name": "r²SCAN+rVV10", "program": "dft", "known_error": "In our tests its isomer shifts missed 6 measured ones by 6 mm/s on average, of a range of 92."}, "notes": ["The parameters are for atoms at rest. They are calculated with harder PAW data than usual. Velocities are for the γ ray of 59.54 keV. The coupling is eQVzz, for the ground level's tabulated quadrupole moment Q of +3886 mb (Stone, IAEA, INDC(NDS)-0833, 2021).", "The isomer shift is against NpAl₂, from the density at the nucleus by a straight line that is fitted to the measured shifts of 6 sites. So few sites, of which only one is in a metal, make the known error itself unsure. The one of Np(VI) was missed by 16 mm/s when it was left out of the fit. We haven't compared this nucleus's calculated couplings with measured ones.", "Spin–orbit coupling is left out, which can move the gradients at and beside Np. In our tests it moved some heavy elements' by next to nothing, and Bi's in Bi₂Se₃ by over half.", "The gradients are those of the magnetic state, whose order, uneven filling of the orbitals or slight distortion can give a site a gradient or an asymmetry that the structure's symmetry forbids.", "The remaining notes are on the crystal's structure and ground state.", "A partly filled 5f shell has several states in r²SCAN, and a calculation can end in one that is up to 0.1 eV per atom above the lowest, with another gap and another ranking of the magnetic orders.", "The ground state's moments on neptunium are the spins alone, without the orbital moments that spin–orbit coupling brings. The real moments on neptunium, and their order, may be quite different, or they may vanish.", "r²SCAN puts the filled 5f levels of neptunium too high and the empty ones too low, which can close a gap, and then makes its magnetic order unreliable.", "The ground state's two gaps alone don't show whether spin–orbit coupling has inverted the bands.", "Without a U, r²SCAN+rVV10 can turn an insulating sulfide or selenide with moments into a metal, as r²SCAN did GaV₄S₈ in our tests, though most such metals had no gap in HSE06 either.", "r²SCAN+rVV10 can give a metal moments that are too large, or that the real one lacks, and can choose the wrong order."], "caution": "The crystal's structure or ground state is in some doubt; see the notes after the results.", "structure": {"cell": {"a": 6.998, "b": 4.071, "c": 7.911, "beta": 107.61}, "sites": [["K", "1a", 0, 0, 0], ["K", "1e", 0.5, 0.5, 0], ["Cr", "1f", 0, 0.5, 0.5], ["Np", "1g", 0.5, 0, 0.5], ["Se", "2m", 0.2067, 0, 0.6924], ["Se", "2n", 0.2409, 0.5, 0.2959]], "relaxed_in": "r²SCAN+rVV10", "starting_structure": "a calculated one from the Alexandria database"}, "values": {"sites": {"Np": {"isomer_shift_mm_per_s": 15, "quadrupole_coupling_mm_per_s": null}}}, "ground_state": {"method": "r²SCAN+rVV10", "program": "dft", "energy_above_hull_meV_per_atom": 72, "magnetic_order": "ferromagnetic", "kind_of_order_is_decided_in_this_method": false}, "notes_on_the_results": {"notes": ["At Np the calculation gives a quadrupole coupling eQVzz of +23.39 mm/s, from Vzz = +12.0 at 63° to its shortest bond (to Se) and η = 0.66, with Vzz in 10²¹ V/m².", "No quadrupole coupling is given as a value, since the f shell may be partly filled, and this calculation can't be relied on for which of its orbitals are filled.", "No hyperfine field is given, since at Np it usually comes mostly from the 5f electrons' orbital moment, which needs spin–orbit coupling.", "The remaining notes are on the crystal's structure and ground state.", "The magnetic order is undecided, since the states that were compared may fill their orbitals differently."]}, "run_times": {"this_property": ["r²SCAN+rVV10 single point with electric field gradients, 2 runs (8 atoms, spin-polarised, 800 eV cutoff): 8.2 min (864 k-points) and 18 min (1,800 k-points) on 16 vCPUs (Intel Xeon)."]}}